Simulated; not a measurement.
{"material": "amorphous SiO₂/largely crystalline HfO₂ with an oxide layer of 75% Ge and 25% Pa", "family": "dipole layers between amorphous silica and largely crystalline hafnia", "design": {"dopant": "Pa", "codopant": "Ge", "share": 75}, "added_cations_1e14_per_cm2": {"Ge": 5.44, "Pa": 1.81}, "method": "Learned potentials made this structure. NEP89 quenched the two films, and PET-MAD relaxed them, and then, with every mass set to 25 u, melted the middle of the stack at 5000 K, held it at 3200 K for 4.5 ps, cooled it to 1400 K in 9 ps and then to 100 K, and relaxed it. r²SCAN at 500 eV (PAW, Γ point, dipole correction) then relaxed it for up to 12 steps, towards 0.12 eV/Å. Atoms tagged 0 stayed where the potentials put them, and those tagged 2 moved as one body. The undoped stacks' and crystalline oxides' values were calculated beforehand in the DFT code, with the same PAW files. A threshold shift is the vacuum step of a blank, which is the same stack with a layer of HfO₂, less this stack's.", "check_against_measurements": "This method missed its check: for six elements, differences between mean shifts were 0.32 V off, where 0.25 was allowed and predicting no change gives 0.44. That supports a large change's direction, and not its size. The other quantities are unchecked. No measured shift was compared for Ge. No measured shift was compared for Pa.", "limits": "There is no silicon channel, gate metal or fixed charge, and the layer was put at the interface by hand. The potentials have no explicit long-range electrostatics. PET-MAD's energies favour large dipoles more than r²SCAN's do, so it probably exaggerates differences between layers. The slab's free faces can set its gap. The melt's height is fixed by an assumed volume for each oxide, which the added thickness mostly repeats.", "note": "This is one small glass. Its step scatters from glass to glass by 0.6 to 1.2 V, depending on the layer, so only the mean of many is a prediction. A state's shares are as the DFT code divides it among the atoms, and another division would give other shares.", "zero_of_the_shifts": "The blank only adds HfO₂ to HfO₂, which should shift nothing, yet its vacuum step lies 0.26 ± 0.05 V from that of the stack with no layer, for an unknown cause. So the zero of these shifts is unsure by about that much, and those from the blank were mostly more negative than the measured ones. This layer's mean shift is negative from the blank and positive from the stack with no layer, so the calculation doesn't show which way it moves a threshold.", "threshold_shift_of_all_cells_V": {"mean": -0.126, "standard_error": 0.066, "cells": 125, "mean_from_the_stack_with_no_layer": 0.135}, "r2SCAN": {"vacuum_step_hafnia_less_silica_eV": -0.638, "slab_gap_eV": 2.178, "highest_filled_state_shares": {"O": 0.95, "Si": 0.0, "Hf": 0.05, "Ge": 0.0, "Pa": 0.0}, "lowest_empty_state_shares": {"O": 0.09, "Si": 0.0, "Hf": 0.01, "Ge": 0.0, "Pa": 0.9}, "threshold_shift_V": -1.29, "largest_force_left_eV_per_angstrom": 0.27, "dopants": {"Ge": {"effective_coordination_number": 3.97, "oxygen_bond_angstrom": 1.755, "share_of_its_oxygens_on_Si": 0.38, "share_of_its_oxygens_on_Hf": 0.19}, "Pa": {"effective_coordination_number": 4.88, "oxygen_bond_angstrom": 2.158, "share_of_its_oxygens_on_Si": 0.0, "share_of_its_oxygens_on_Hf": 0.45}}, "Si_O_Si_bridges": 43, "oxygens_on_one_Si": 10, "O_O_bonds": 0}, "structure_from_the_learned_potentials": {"cell_angstrom": [10.5, 10.5, 29.0], "elements": "O O O O Si O O Si Si Si O O Si O O O O Si Si O O O O O Si Si O Si O O O O O Si Si Si O Si Si Si Si O O O O O O Si O O O O O O O O O O Si Si Si O O Si O O Si O O O Si O O O O O Hf O O Hf O O O O Hf O O O O O O O Hf O Hf O Hf O O Hf O O Hf Hf Hf Hf O Hf Hf O O Hf O O Hf O O O O O O Hf Hf O Hf O O O O O Hf Hf Hf O O Hf O Hf O O Hf O O O Ge O O O O O O Pa O O Ge O O Ge O O O O O O Ge Pa O Ge Ge", "tags": "1011010000011000100100010110010101111111100011011001010111101110100100012111122221221221111122111222111211122112121221212111211212122222122112221111111111111111111111111", "positions_angstrom": [[2.603, 6.216, 10.115], [8.428, 9.501, 7.256], [1.175, 2.535, 9.501], [9.474, 5.366, 12.676], [6.46, 1.243, 5.78], [8.483, 8.953, 11.809], [7.334, 5.438, 5.497], [0.918, 10.482, 6.294], [5.293, 10.36, 8.025], [8.407, 6.592, 5.955], [3.147, 2.494, 5.863], [7.542, 8.476, 15.246], [7.145, 8.387, 11.123], [2.041, 4.934, 5.833], [6.105, 4.55, 7.747], [6.341, 0.931, 7.372], [5.162, 0.191, 9.607], [0.314, 2.493, 8.107], [7.405, 8.448, 7.952], [1.97, 10.059, 9.951], [0.814, 1.424, 7.017], [8.409, 8.034, 5.125], [5.873, 8.886, 7.563], [5.244, 5.226, 9.941], [0.693, 5.272, 6.701], [4.519, 9.011, 12.377], [6.566, 3.597, 14.389], [3.574, 0.929, 5.908], [9.287, 2.164, 8.5], [5.216, 2.727, 9.562], [3.861, 0.274, 7.384], [3.58, 7.836, 11.82], [2.281, 0.068, 5.396], [0.692, 9.471, 9.113], [3.054, 6.328, 11.687], [0.373, 5.194, 11.936], [6.929, 4.471, 12.079], [1.112, 6.484, 9.495], [9.003, 1.21, 9.778], [8.748, 7.412, 15.082], [2.008, 10.28, 11.572], [7.872, 6.982, 7.448], [10.147, 10.115, 5.346], [5.003, 0.852, 5.11], [5.888, 9.302, 11.582], [0.503, 7.969, 9.648], [0.218, 3.897, 7.366], [5.886, 1.468, 10.364], [1.568, 1.296, 11.882], [9.927, 5.966, 5.93], [1.153, 6.205, 7.929], [6.625, 6.897, 11.49], [7.592, 0.254, 5.12], [3.484, 10.246, 12.248], [3.555, 4.084, 7.874], [7.442, 1.13, 10.041], [4.353, 5.477, 12.22], [8.134, 9.353, 18.05], [0.715, 2.383, 11.072], [6.264, 4.364, 6.115], [5.82, 5.485, 11.442], [9.871, 10.344, 9.524], [0.119, 5.547, 10.362], [4.898, 4.13, 8.787], [9.656, 1.935, 11.081], [6.743, 2.852, 5.665], [3.355, 4.049, 6.248], [0.906, 3.673, 11.989], [0.94, 9.397, 7.498], [4.732, 4.597, 5.56], [8.635, 9.6, 5.647], [7.459, 8.48, 9.549], [4.446, 9.546, 22.074], [8.741, 0.829, 16.484], [0.93, 9.248, 12.222], [5.76, 7.969, 19.664], [6.979, 6.224, 19.783], [7.215, 0.8, 23.834], [1.917, 9.544, 21.868], [0.675, 2.546, 23.457], [7.214, 7.802, 23.846], [5.264, 8.502, 16.814], [7.214, 4.295, 23.84], [4.771, 4.3, 23.883], [9.509, 0.551, 18.464], [4.771, 7.794, 23.885], [4.45, 2.548, 22.069], [8.302, 7.745, 20.158], [7.993, 6.13, 18.056], [0.437, 4.218, 20.035], [2.85, 6.138, 18.2], [1.065, 0.133, 15.893], [5.92, 2.547, 23.463], [9.693, 9.546, 22.077], [4.204, 7.656, 18.472], [1.646, 2.75, 15.318], [3.868, 4.263, 18.391], [4.772, 0.799, 23.885], [7.166, 6.055, 21.885], [5.918, 9.546, 23.466], [0.529, 7.771, 19.954], [3.085, 7.86, 20.175], [1.64, 9.511, 19.781], [0.669, 6.047, 23.459], [1.432, 2.465, 19.817], [4.513, 1.245, 18.806], [2.974, 9.458, 18.105], [3.331, 7.797, 22.354], [5.914, 6.048, 23.466], [0.474, 0.711, 19.959], [9.756, 7.791, 13.879], [8.578, 7.798, 22.368], [3.024, 4.394, 20.222], [7.164, 9.548, 21.881], [9.343, 4.342, 18.576], [4.448, 6.049, 22.066], [10.027, 4.3, 23.888], [8.374, 0.602, 20.094], [1.968, 7.8, 23.832], [5.508, 0.552, 20.322], [9.694, 6.05, 22.073], [1.515, 5.996, 19.799], [6.864, 9.778, 19.767], [2.954, 0.798, 20.169], [3.334, 4.298, 22.351], [4.083, 2.299, 13.979], [8.18, 4.539, 20.15], [1.921, 2.549, 21.868], [5.073, 6.225, 15.382], [1.968, 4.294, 23.825], [7.05, 10.127, 16.272], [3.336, 0.797, 22.352], [8.582, 4.299, 22.366], [10.028, 0.798, 23.886], [9.697, 2.55, 22.074], [0.673, 9.544, 23.458], [2.705, 2.584, 18.275], [8.585, 0.798, 22.363], [1.968, 0.795, 23.822], [5.407, 5.767, 18.341], [9.552, 7.736, 18.362], [1.918, 6.053, 21.872], [10.025, 7.795, 23.89], [7.17, 2.553, 21.879], [9.819, 9.207, 12.897], [5.041, 8.7, 13.874], [5.32, 3.03, 18.842], [7.908, 3.757, 17.045], [6.412, 0.811, 14.769], [0.23, 9.468, 18.2], [2.888, 8.481, 15.524], [10.266, 1.679, 15.103], [4.281, 3.745, 16.369], [10.222, 2.488, 18.207], [2.579, 9.975, 16.418], [5.81, 1.712, 11.979], [9.627, 7.406, 16.397], [8.125, 4.501, 13.442], [9.103, 3.161, 14.138], [0.064, 5.9, 18.314], [6.024, 0.221, 17.911], [7.987, 5.874, 14.766], [3.681, 0.899, 16.417], [1.667, 6.046, 12.506], [5.795, 2.059, 13.72], [6.477, 4.9, 16.304], [9.635, 0.236, 13.724], [3.345, 2.473, 15.548], [4.573, 7.902, 15.322]]}, "structure_after_r2SCAN": {"cell_angstrom": [10.5, 10.5, 29.0], "elements": "O O O O Si O O Si Si Si O O Si O O O O Si Si O O O O O Si Si O Si O O O O O Si Si Si O Si Si Si Si O O O O O O Si O O O O O O O O O O Si Si Si O O Si O O Si O O O Si O O O O O Hf O O Hf O O O O Hf O O O O O O O Hf O Hf O Hf O O Hf O O Hf Hf Hf Hf O Hf Hf O O Hf O O Hf O O O O O O Hf Hf O Hf O O O O O Hf Hf Hf O O Hf O Hf O O Hf O O O Ge O O O O O O Pa O O Ge O O Ge O O O O O O Ge Pa O Ge Ge", "tags": "1011010000011000100100010110010101111111100011011001010111101110100100012111122221221221111122111222111211122112121221212111211212122222122112221111111111111111111111111", "positions_angstrom": [[2.546, 6.428, 10.158], [8.428, 9.501, 7.256], [1.176, 2.51, 9.492], [9.478, 5.282, 12.668], [6.46, 1.243, 5.78], [8.432, 8.908, 11.703], [7.334, 5.438, 5.497], [0.918, 10.482, 6.294], [5.293, 10.36, 8.025], [8.407, 6.592, 5.955], [3.147, 2.494, 5.863], [7.062, 8.323, 14.986], [7.046, 8.347, 11.139], [2.041, 4.934, 5.833], [6.105, 4.55, 7.747], [6.341, 0.931, 7.372], [5.161, 0.136, 9.612], [0.314, 2.493, 8.107], [7.405, 8.448, 7.952], [1.874, 9.921, 9.972], [0.814, 1.424, 7.017], [8.409, 8.034, 5.125], [5.873, 8.886, 7.563], [5.215, 5.263, 9.888], [0.693, 5.272, 6.701], [4.426, 9.026, 12.54], [5.737, 3.532, 14.281], [3.574, 0.929, 5.908], [9.287, 2.164, 8.5], [5.176, 2.715, 9.517], [3.861, 0.274, 7.384], [3.579, 7.724, 12.162], [2.281, 0.068, 5.396], [0.583, 9.448, 9.097], [2.998, 6.302, 11.731], [0.374, 5.138, 11.914], [6.834, 4.381, 12.001], [1.051, 6.523, 9.488], [8.949, 1.248, 9.788], [8.288, 7.295, 14.892], [1.879, 10.198, 11.578], [7.872, 6.982, 7.448], [10.147, 10.115, 5.346], [5.003, 0.852, 5.11], [5.828, 9.225, 11.784], [0.289, 7.943, 9.58], [0.218, 3.897, 7.366], [5.805, 1.461, 10.339], [1.456, 1.212, 11.834], [9.927, 5.966, 5.93], [1.153, 6.205, 7.929], [6.561, 6.842, 11.519], [7.592, 0.254, 5.12], [3.379, 10.187, 12.182], [3.555, 4.084, 7.874], [7.389, 1.188, 10.093], [4.26, 5.336, 12.12], [7.222, 8.983, 17.813], [0.69, 2.359, 11.054], [6.264, 4.364, 6.115], [5.742, 5.444, 11.406], [9.803, 10.368, 9.532], [0.127, 5.51, 10.347], [4.898, 4.13, 8.787], [9.607, 2.012, 11.062], [6.743, 2.852, 5.665], [3.355, 4.049, 6.248], [0.958, 3.646, 11.949], [0.94, 9.397, 7.498], [4.732, 4.597, 5.56], [8.635, 9.6, 5.647], [7.323, 8.452, 9.554], [3.387, 9.141, 21.835], [7.933, 0.446, 16.26], [0.806, 9.2, 12.301], [4.772, 7.546, 19.496], [6.013, 5.837, 19.533], [6.156, 0.395, 23.595], [0.858, 9.139, 21.629], [-0.384, 2.141, 23.217], [6.155, 7.397, 23.606], [4.419, 8.07, 16.748], [6.155, 3.89, 23.601], [3.712, 3.895, 23.643], [8.551, 0.179, 18.285], [3.712, 7.389, 23.646], [3.391, 2.143, 21.83], [7.302, 7.361, 19.928], [7.038, 5.813, 17.761], [-0.572, 3.769, 19.772], [1.902, 5.719, 17.994], [0.264, -0.081, 15.924], [4.861, 2.142, 23.224], [8.634, 9.141, 21.838], [3.244, 7.24, 18.291], [0.96, 2.463, 15.104], [2.986, 3.863, 18.182], [3.714, 0.394, 23.646], [6.107, 5.65, 21.646], [4.859, 9.141, 23.227], [-0.437, 7.368, 19.719], [2.077, 7.479, 19.941], [0.684, 9.154, 19.551], [-0.39, 5.642, 23.22], [0.545, 2.098, 19.558], [3.622, 0.856, 18.573], [2.087, 9.088, 17.866], [2.272, 7.392, 22.115], [4.855, 5.642, 23.227], [-0.499, 0.404, 19.729], [9.448, 7.757, 13.852], [7.52, 7.393, 22.128], [1.991, 3.947, 19.97], [6.105, 9.143, 21.642], [8.374, 3.947, 18.331], [3.39, 5.644, 21.827], [8.968, 3.895, 23.648], [7.374, 0.211, 19.872], [0.909, 7.395, 23.593], [4.498, 0.042, 20.07], [8.636, 5.645, 21.834], [0.527, 5.576, 19.554], [5.906, 9.346, 19.509], [1.977, 0.412, 19.909], [2.276, 3.893, 22.112], [3.442, 2.062, 13.752], [7.188, 4.155, 19.876], [0.862, 2.144, 21.629], [4.312, 6.045, 14.986], [0.909, 3.889, 23.586], [6.213, 9.842, 15.978], [2.277, 0.392, 22.112], [7.523, 3.894, 22.126], [8.969, 0.393, 23.646], [8.638, 2.145, 21.834], [-0.386, 9.139, 23.219], [1.818, 2.196, 17.983], [7.526, 0.393, 22.124], [0.909, 0.39, 23.583], [4.48, 5.374, 18.107], [8.626, 7.38, 18.183], [0.859, 5.648, 21.633], [8.966, 7.39, 23.65], [6.111, 2.148, 21.64], [9.653, 9.185, 12.898], [4.642, 8.881, 14.161], [4.362, 2.638, 18.8], [6.982, 3.433, 16.792], [5.826, 0.739, 14.603], [-0.723, 9.125, 18.048], [2.142, 8.298, 15.182], [9.527, 1.544, 15.246], [3.553, 3.437, 16.188], [9.332, 2.117, 17.774], [1.798, 9.698, 16.206], [5.523, 1.69, 11.907], [9.024, 7.132, 16.27], [8.037, 4.538, 13.292], [8.545, 3.102, 14.122], [-0.922, 5.491, 18.1], [5.19, -0.066, 17.644], [7.546, 5.788, 14.495], [2.954, 0.573, 16.143], [1.614, 6.005, 12.533], [5.191, 1.985, 13.6], [5.704, 4.736, 16.015], [9.339, 0.234, 13.623], [2.668, 2.179, 15.304], [3.818, 7.699, 15.158]]}, "run_times": ["melt and quench of 2 cells with the learned potential PET-MAD, 64 runs (169 atoms): 3,075 to 6,263 s each on 4 vCPUs (AMD EPYC, Intel Xeon).", "r²SCAN relaxation, 128 runs (169 atoms): 196 to 2,552 s each on 16 vCPUs (AMD EPYC, Intel Xeon).", "HSE06 single point, 4 runs (169 atoms): 433 to 587 s each on 16 vCPUs (AMD EPYC)."]}